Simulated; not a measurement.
{"material": "NbRh on GaP(001)", "family": "metallic compounds on III–V and II–VI semiconductors", "design": {"semiconductor": "GaP", "face": "(001)", "contact": "NbRh"}, "name": "NbRh on GaP(001)", "semiconductor": "GaP", "semiconductor_face": "(001)", "contact": "NbRh", "contact_structure": "relaxed from COD 2310202", "contact_space_group": "P4/mmm", "spin": "none, so any magnetic order is left out", "terminating_element": null, "segregated_element": null, "method": "Periodic cells of alternating semiconductor and contact, each with two interfaces and its own orientation of the contact, which takes the strain. The learned potential PET-MAD chose each cell's endings and arrangement. Our DFT code then relaxed all but the semiconductor's middle in r²SCAN (PAW, 480 eV). A barrier joins r²SCAN's Fermi level to the bulk's HSE06 band edges through the electrostatic potential in that middle, with spin–orbit coupling in the valence edge. It and the interface energy are means of the cell's two interfaces. The interface energy is against the bulk semiconductor and the strained contact, whose strain energy is the learned potential's, at the chemical potentials given, which are in the middle of any range that is left free, and against the pure element for any added atoms. That with no reservoir has each cell at the potentials that favour it least, of those that the two crystals allow. A relaxation has settled once its forces are under 0.12 eV/Å and the next step promises under 0.03 eV, or once they are under 0.35 eV/Å and two steps have gained under 0.03 eV.", "check_against_measurements": {"summary": "This method failed its comparison with measurements on such contacts. Against 47 published barriers of cleanly laid contacts on III–V crystals, nearly all pure metals and two on an antimony-covered face, it was 0.30 eV off (root mean square), and 0.19 eV too low on average. The difference between two contacts on one crystal was 0.22 eV off, which is worse than the 0.17 eV of predicting none, though the difference between two semiconductors under one metal did beat that. These compounds, the ordered alloys and interface energies are unchecked. So these values are this method's, and aren't known to be a real contact's.", "properties": {}}, "notes": ["every interface is clean and at 0 K; the search lets the outer 3 to 4 Å of each crystal mix, which for a reactive metal can take up most or all of the contact, as that may be only 11 Å thick", "the search is short and can miss the lowest arrangement, and the barriers have no image lowering or band bending", "the k-mesh is shifted to leave out the zone's centre, so states at a band's very edge aren't sampled; a negative barrier means that the Fermi level lies in the band, and its size is rough", "VASP supplied the band edges' small steps from the k-mesh to the true extrema, and the spin–orbit shift"], "caution": "Some of these results are doubtful; see the notes after them.", "electron_barrier_eV": 1.18, "hole_barrier_eV": 1.05, "hse06_band_gap_eV": 2.23, "interface_energy_J_per_m2": 0.49, "interface_energy_with_no_reservoir_J_per_m2": 0.9, "values_are": "means over the cells", "cells_without_a_result": 0, "barrier_standard_error_eV": 0.1, "barrier_standard_error_is": "from the difference between a cell's two interfaces", "chemical_potentials_against_the_elements_eV": {"Ga": -0.53, "P": -0.53, "Nb": -0.45, "Rh": -0.45}, "cells": [{"contact_face": "(100)", "contact_strains_percent": [1.5, 0.1], "area_angstrom2": 89.1, "formula": "Ga48Nb40P56Rh40", "electron_barrier_eV": 1.36, "hole_barrier_eV": 0.88, "interface_energy_J_per_m2": 0.35, "rough_electron_barriers_at_the_semiconductors_upper_and_lower_faces_from_the_field_in_its_middle_eV": [1.52, 1.19], "k_mesh": [4, 2, 1], "largest_force_eV_per_angstrom": 0.067, "relaxation_settled": true, "thickest_mixed_layer_angstrom": 0.7, "contact_atoms": 80, "contact_atoms_over_3.6_angstrom_from_the_semiconductors": 45, "structure_from_the_learned_potential": {"lattice_angstrom": [[7.707, 0.0, 0.0], [0.0, 11.561, 0.0], [-1.941, -0.012, 37.501]], "species": ["Nb", "Nb", "Nb", "Nb", "Nb", "Nb", "Nb", "Nb", "Rh", "Rh", "Rh", "Rh", "Rh", "Rh", "Rh", "Rh", "Nb", "Nb", "Nb", "Nb", "Nb", "Nb", "Nb", "Nb", "P", "P", "P", "P", "P", "P", "Rh", "P", "Ga", "Ga", "Ga", "Ga", "Ga", "Ga", "P", "P", "P", "P", "P", "P", "Ga", "Ga", "Ga", "Ga", "Ga", "Ga", "P", "P", "P", "P", "P", "P", "Ga", "Ga", "Ga", "Ga", "Ga", "Ga", "P", "P", "P", "P", "P", "P", "Ga", "Ga", "Ga", "Ga", "Ga", "Ga", "P", "P", "P", "P", "P", "P", "Ga", "Ga", "Ga", "Ga", "Ga", "Ga", "P", "P", "P", "P", "P", "P", "Ga", "Ga", "Ga", "Ga", "Ga", "Ga", "P", "P", "P", "P", "P", "P", "Ga", "Ga", "Ga", "Ga", "Ga", "Ga", "P", "P", "P", "P", "P", "P", "Ga", "Ga", "Ga", "Ga", "Ga", "Ga", "P", "P", "P", "P", "P", "P", "Rh", "Rh", "Rh", "Rh", "Rh", "Rh", "Rh", "P", "Nb", "Nb", "Nb", "Nb", "Nb", "Nb", "Nb", "Nb", "Rh", "Rh", "Rh", "Rh", "Rh", "Rh", "Rh", "Rh", "Nb", "Nb", "Nb", "Nb", "Nb", "Nb", "Nb", "Nb", "Rh", "Rh", "Rh", "Rh", "Rh", "Rh", "Rh", "Rh", "Nb", "Nb", "Nb", "Nb", "Nb", "Nb", "Nb", "Nb", "Rh", "Rh", "Rh", "Rh", "Rh", "Rh", "Rh", "Rh"], "cartesian_positions_angstrom": [[5.77, 3.38, -14.761], [1.964, 0.483, -14.75], [5.768, 0.473, -14.756], [1.962, 3.367, -14.756], [1.956, 9.157, -14.62], [1.956, 6.26, -14.622], [5.777, 6.267, -14.622], [5.777, 9.143, -14.618], [0.006, 1.922, -13.535], [0.015, 4.904, -13.367], [0.014, 10.5, -13.36], [3.881, 1.92, -13.373], [3.867, 4.76, -13.33], [3.868, 10.645, -13.326], [0.022, 7.699, -13.263], [3.864, 7.7, -13.251], [6.129, 3.27, -11.773], [1.603, 0.569, -11.769], [1.601, 3.267, -11.776], [6.132, 0.57, -11.766], [5.594, 6.143, -11.54], [5.589, 9.258, -11.538], [2.146, 9.258, -11.537], [2.139, 6.141, -11.538], [0.013, 7.703, -11.012], [3.866, 4.254, -11.032], [3.869, 11.148, -11.025], [0.012, 10.351, -10.928], [0.012, 5.044, -10.933], [3.866, 7.698, -10.724], [3.864, 1.922, -10.69], [0.006, 1.925, -10.233], [1.95, 5.802, -8.898], [5.771, 9.606, -8.896], [5.764, 5.803, -8.897], [1.945, 9.61, -8.898], [2.16, 1.926, -8.913], [5.558, 1.926, -8.91], [1.925, 11.549, -7.531], [5.785, 3.864, -7.528], [5.786, 11.547, -7.529], [1.926, 3.863, -7.529], [1.898, 7.706, -7.465], [5.8, 7.705, -7.462], [3.855, -0.008, -6.142], [3.855, 3.863, -6.141], [3.848, 7.708, -6.116], [0.002, -0.002, -6.146], [0.002, 3.857, -6.146], [-0.003, 7.708, -6.089], [3.854, 1.927, -4.769], [3.854, 5.781, -4.769], [3.854, 9.634, -4.769], [0.0, 1.927, -4.769], [0.0, 5.781, -4.769], [0.0, 9.634, -4.769], [5.781, 9.634, -3.406], [5.781, 1.927, -3.406], [5.781, 5.781, -3.406], [1.927, 9.634, -3.406], [1.927, 1.927, -3.406], [1.927, 5.781, -3.406], [5.781, 0.0, -2.044], [5.781, 3.854, -2.044], [5.781, 7.708, -2.044], [1.927, 0.0, -2.044], [1.927, 3.854, -2.044], [1.927, 7.708, -2.044], [0.0, 7.708, -0.681], [0.0, 0.0, -0.681], [0.0, 3.854, -0.681], [3.854, 7.708, -0.681], [3.854, 0.0, -0.681], [3.854, 3.854, -0.681], [0.0, 9.634, 0.681], [0.0, 1.927, 0.681], [0.0, 5.781, 0.681], [3.854, 9.634, 0.681], [3.854, 1.927, 0.681], [3.854, 5.781, 0.681], [1.927, 5.781, 2.044], [1.927, 9.634, 2.044], [1.927, 1.927, 2.044], [5.781, 5.781, 2.044], [5.781, 9.634, 2.044], [5.781, 1.927, 2.044], [1.927, 7.708, 3.406], [1.927, 0.0, 3.406], [1.927, 3.854, 3.406], [5.781, 7.708, 3.406], [5.781, 0.0, 3.406], [5.781, 3.854, 3.406], [3.854, 3.854, 4.769], [3.854, 7.708, 4.769], [3.854, 0.0, 4.769], [7.708, 3.854, 4.769], [7.708, 7.708, 4.769], [7.708, 0.0, 4.769], [3.863, 5.786, 6.132], [3.863, 9.627, 6.132], [3.86, 1.926, 6.116], [7.696, 5.786, 6.132], [7.696, 9.627, 6.132], [7.698, 1.926, 6.116], [1.926, 1.928, 7.464], [5.78, 1.927, 7.499], [1.926, 9.629, 7.484], [1.926, 5.788, 7.485], [5.78, 9.62, 7.532], [5.78, 5.794, 7.532], [1.924, 3.849, 8.809], [1.926, 0.004, 8.809], [5.78, 0.001, 8.861], [5.777, 3.851, 8.862], [1.926, 7.708, 8.852], [5.781, 7.706, 8.941], [3.831, 0.016, 10.199], [3.828, 3.831, 10.2], [0.02, 3.833, 10.198], [0.022, 0.014, 10.199], [3.807, 7.706, 10.291], [0.048, 7.705, 10.293], [3.804, 5.714, 11.654], [3.805, 9.697, 11.656], [0.053, 5.713, 11.656], [0.054, 9.697, 11.658], [0.075, 1.923, 11.604], [3.779, 1.922, 11.608], [1.945, 7.702, 12.804], [1.928, 4.858, 12.874], [1.93, 10.545, 12.877], [5.782, 1.929, 12.82], [5.78, 5.329, 12.929], [5.781, 10.074, 12.932], [1.924, 1.924, 12.977], [5.78, 7.702, 13.615], [7.61, 0.445, 14.045], [7.612, 3.402, 14.048], [3.943, 0.456, 14.057], [3.939, 3.39, 14.061], [0.165, 6.28, 14.258], [0.166, 9.129, 14.26], [3.692, 6.266, 14.259], [3.692, 9.136, 14.261], [5.784, 4.853, 15.647], [5.792, 1.92, 15.568], [5.784, 10.548, 15.648], [1.927, 4.766, 15.668], [1.928, 10.636, 15.669], [1.918, 1.918, 15.621], [1.94, 7.701, 15.805], [5.778, 7.7, 15.909], [-0.009, 0.481, 17.014], [3.863, 0.492, 17.011], [-0.008, 3.351, 17.014], [3.861, 3.343, 17.011], [0.003, 6.241, 17.193], [3.852, 6.229, 17.2], [0.004, 9.158, 17.197], [3.853, 9.167, 17.204], [1.927, 10.602, 18.517], [5.782, 10.593, 18.508], [1.922, 1.914, 18.458], [5.787, 1.915, 18.416], [1.926, 4.79, 18.514], [5.784, 4.799, 18.506], [1.932, 7.696, 18.605], [5.779, 7.695, 18.657], [-0.007, 0.469, 19.872], [3.859, 0.47, 19.86], [-0.008, 3.357, 19.869], [3.859, 3.359, 19.858], [0.003, 6.246, 19.998], [3.851, 6.244, 20.006], [0.002, 9.144, 20.002], [3.852, 9.142, 20.009], [1.927, 10.592, 21.366], [5.779, 10.578, 21.368], [1.931, 1.914, 21.279], [5.775, 1.914, 21.259], [1.925, 4.799, 21.363], [5.782, 4.814, 21.364], [1.922, 7.695, 21.464], [5.785, 7.695, 21.45]]}, "structure_relaxed_in_r2scan": {"lattice_angstrom": [[7.707, 0.0, 0.0], [0.0, 11.561, 0.0], [-1.941, -0.01, 37.466]], "species": ["Nb", "Nb", "Nb", "Nb", "Nb", "Nb", "Nb", "Nb", "Rh", "Rh", "Rh", "Rh", "Rh", "Rh", "Rh", "Rh", "Nb", "Nb", "Nb", "Nb", "Nb", "Nb", "Nb", "Nb", "P", "P", "P", "P", "P", "P", "Rh", "P", "Ga", "Ga", "Ga", "Ga", "Ga", "Ga", "P", "P", "P", "P", "P", "P", "Ga", "Ga", "Ga", "Ga", "Ga", "Ga", "P", "P", "P", "P", "P", "P", "Ga", "Ga", "Ga", "Ga", "Ga", "Ga", "P", "P", "P", "P", "P", "P", "Ga", "Ga", "Ga", "Ga", "Ga", "Ga", "P", "P", "P", "P", "P", "P", "Ga", "Ga", "Ga", "Ga", "Ga", "Ga", "P", "P", "P", "P", "P", "P", "Ga", "Ga", "Ga", "Ga", "Ga", "Ga", "P", "P", "P", "P", "P", "P", "Ga", "Ga", "Ga", "Ga", "Ga", "Ga", "P", "P", "P", "P", "P", "P", "Ga", "Ga", "Ga", "Ga", "Ga", "Ga", "P", "P", "P", "P", "P", "P", "Rh", "Rh", "Rh", "Rh", "Rh", "Rh", "Rh", "P", "Nb", "Nb", "Nb", "Nb", "Nb", "Nb", "Nb", "Nb", "Rh", "Rh", "Rh", "Rh", "Rh", "Rh", "Rh", "Rh", "Nb", "Nb", "Nb", "Nb", "Nb", "Nb", "Nb", "Nb", "Rh", "Rh", "Rh", "Rh", "Rh", "Rh", "Rh", "Rh", "Nb", "Nb", "Nb", "Nb", "Nb", "Nb", "Nb", "Nb", "Rh", "Rh", "Rh", "Rh", "Rh", "Rh", "Rh", "Rh"], "cartesian_positions_angstrom": [[5.765, 3.366, -14.76], [1.967, 0.492, -14.756], [5.765, 0.488, -14.757], [1.967, 3.358, -14.758], [1.96, 9.166, -14.639], [1.96, 6.249, -14.639], [5.775, 6.253, -14.636], [5.775, 9.16, -14.635], [0.005, 1.924, -13.532], [0.013, 4.913, -13.371], [0.012, 10.498, -13.368], [3.874, 1.924, -13.366], [3.866, 4.731, -13.341], [3.868, 10.677, -13.34], [0.016, 7.704, -13.274], [3.865, 7.703, -13.285], [6.073, 3.262, -11.812], [1.661, 0.586, -11.813], [1.661, 3.26, -11.816], [6.073, 0.586, -11.808], [5.591, 6.145, -11.529], [5.59, 9.264, -11.529], [2.146, 9.265, -11.53], [2.143, 6.145, -11.528], [0.015, 7.707, -11.001], [3.866, 4.265, -11.012], [3.867, 11.145, -11.011], [0.014, 10.374, -10.978], [0.014, 5.029, -10.981], [3.867, 7.704, -10.792], [3.865, 1.925, -10.669], [0.01, 1.924, -10.276], [1.999, 5.806, -8.902], [5.723, 9.609, -8.903], [5.723, 5.806, -8.902], [1.999, 9.609, -8.903], [2.136, 1.927, -8.914], [5.589, 1.927, -8.912], [1.927, 11.552, -7.532], [5.788, 3.864, -7.531], [5.788, 11.551, -7.531], [1.927, 3.863, -7.532], [1.917, 7.708, -7.462], [5.791, 7.707, -7.462], [3.857, -0.012, -6.144], [3.857, 3.865, -6.144], [3.854, 7.708, -6.103], [0.004, -0.005, -6.147], [0.004, 3.859, -6.146], [0.001, 7.707, -6.093], [3.854, 1.927, -4.769], [3.854, 5.781, -4.769], [3.854, 9.634, -4.769], [0.0, 1.927, -4.769], [0.0, 5.781, -4.769], [0.0, 9.634, -4.769], [5.781, 9.634, -3.406], [5.781, 1.927, -3.406], [5.781, 5.781, -3.406], [1.927, 9.634, -3.406], [1.927, 1.927, -3.406], [1.927, 5.781, -3.406], [5.781, 0.0, -2.044], [5.781, 3.854, -2.044], [5.781, 7.708, -2.044], [1.927, 0.0, -2.044], [1.927, 3.854, -2.044], [1.927, 7.708, -2.044], [0.0, 7.708, -0.681], [0.0, 0.0, -0.681], [0.0, 3.854, -0.681], [3.854, 7.708, -0.681], [3.854, 0.0, -0.681], [3.854, 3.854, -0.681], [0.0, 9.634, 0.681], [0.0, 1.927, 0.681], [0.0, 5.781, 0.681], [3.854, 9.634, 0.681], [3.854, 1.927, 0.681], [3.854, 5.781, 0.681], [1.927, 5.781, 2.044], [1.927, 9.634, 2.044], [1.927, 1.927, 2.044], [5.781, 5.781, 2.044], [5.781, 9.634, 2.044], [5.781, 1.927, 2.044], [1.927, 7.708, 3.406], [1.927, 0.0, 3.406], [1.927, 3.854, 3.406], [5.781, 7.708, 3.406], [5.781, 0.0, 3.406], [5.781, 3.854, 3.406], [3.854, 3.854, 4.769], [3.854, 7.708, 4.769], [3.854, 0.0, 4.769], [7.708, 3.854, 4.769], [7.708, 7.708, 4.769], [7.708, 0.0, 4.769], [3.864, 5.788, 6.14], [3.864, 9.627, 6.14], [3.859, 1.927, 6.122], [7.696, 5.788, 6.14], [7.696, 9.627, 6.14], [7.702, 1.927, 6.122], [1.926, 1.926, 7.468], [5.78, 1.926, 7.496], [1.927, 9.617, 7.491], [1.927, 5.796, 7.49], [5.78, 9.607, 7.541], [5.78, 5.806, 7.54], [1.926, 3.852, 8.817], [1.926, -0.001, 8.818], [5.779, 0.001, 8.861], [5.779, 3.851, 8.861], [1.926, 7.706, 8.878], [5.78, 7.706, 8.972], [3.834, 0.021, 10.206], [3.834, 3.83, 10.206], [0.017, 3.83, 10.204], [0.017, 0.02, 10.205], [3.802, 7.706, 10.325], [0.051, 7.706, 10.325], [3.799, 5.708, 11.652], [3.8, 9.703, 11.652], [0.053, 5.708, 11.653], [0.052, 9.704, 11.653], [0.04, 1.926, 11.588], [3.809, 1.925, 11.592], [1.934, 7.699, 12.859], [1.926, 4.909, 12.906], [1.926, 10.491, 12.907], [5.781, 1.922, 12.842], [5.78, 5.27, 12.934], [5.78, 10.134, 12.934], [1.922, 1.922, 12.944], [5.779, 7.701, 13.535], [7.635, 0.456, 14.057], [7.635, 3.383, 14.06], [3.92, 0.464, 14.06], [3.92, 3.375, 14.062], [0.137, 6.259, 14.278], [0.135, 9.144, 14.28], [3.717, 6.252, 14.28], [3.718, 9.149, 14.28], [5.781, 4.82, 15.662], [5.785, 1.92, 15.574], [5.781, 10.581, 15.662], [1.926, 4.778, 15.676], [1.927, 10.623, 15.676], [1.922, 1.919, 15.618], [1.933, 7.7, 15.766], [5.778, 7.7, 15.85], [-0.007, 0.493, 17.036], [3.859, 0.497, 17.034], [-0.007, 3.346, 17.036], [3.859, 3.343, 17.034], [-0.01, 6.234, 17.188], [3.863, 6.229, 17.19], [-0.01, 9.167, 17.189], [3.864, 9.17, 17.19], [1.927, 10.604, 18.51], [5.779, 10.603, 18.505], [1.924, 1.918, 18.459], [5.782, 1.918, 18.432], [1.926, 4.796, 18.511], [5.78, 4.796, 18.505], [1.93, 7.7, 18.551], [5.777, 7.699, 18.604], [-0.003, 0.475, 19.869], [3.854, 0.476, 19.864], [-0.003, 3.36, 19.868], [3.854, 3.362, 19.863], [-0.004, 6.252, 19.935], [3.856, 6.25, 19.94], [-0.004, 9.148, 19.936], [3.856, 9.146, 19.94], [1.927, 10.59, 21.33], [5.779, 10.595, 21.326], [1.928, 1.918, 21.28], [5.776, 1.918, 21.235], [1.925, 4.807, 21.33], [5.78, 4.802, 21.326], [1.924, 7.698, 21.383], [5.782, 7.699, 21.393]]}}, {"contact_face": "(110)", "contact_strains_percent": [0.1, -4.3], "area_angstrom2": 59.4, "formula": "Ga30Nb23P32Rh29", "electron_barrier_eV": 0.99, "hole_barrier_eV": 1.25, "interface_energy_J_per_m2": 0.43, "rough_electron_barriers_at_the_semiconductors_upper_and_lower_faces_from_the_field_in_its_middle_eV": [0.85, 1.12], "depth_of_the_deepest_atom_whose_bonding_differs_from_the_bulks_angstrom": 4.1, "k_mesh": [4, 4, 1], "largest_force_eV_per_angstrom": 0.123, "relaxation_settled": true, "thickest_mixed_layer_angstrom": 2.6, "contact_atoms": 52, "contact_atoms_over_3.6_angstrom_from_the_semiconductors": 26, "structure_from_the_learned_potential": {"lattice_angstrom": [[7.707, 0.0, 0.0], [0.0, 7.707, 0.0], [-1.64, 2.212, 34.4]], "species": ["Rh", "Rh", "Nb", "Nb", "Rh", "Rh", "Nb", "Nb", "P", "Rh", "Rh", "Rh", "Nb", "Rh", "Nb", "Nb", "P", "P", "P", "Rh", "Ga", "Ga", "Ga", "Ga", "P", "P", "P", "P", "Ga", "Ga", "Ga", "Ga", "P", "P", "P", "P", "Ga", "Ga", "Ga", "Ga", "P", "P", "P", "P", "Ga", "Ga", "Ga", "Ga", "P", "P", "P", "P", "Ga", "Ga", "Ga", "Ga", "P", "P", "P", "P", "Ga", "Ga", "Ga", "Ga", "P", "P", "P", "P", "Ga", "Ga", "Ga", "Ga", "P", "P", "P", "Ga", "Rh", "Rh", "P", "Rh", "Rh", "Ga", "Nb", "Nb", "Rh", "Rh", "Rh", "Nb", "Rh", "Nb", "Nb", "Nb", "Nb", "Nb", "Rh", "Rh", "Rh", "Rh", "Nb", "Nb", "Nb", "Nb", "Rh", "Rh", "Rh", "Rh", "Nb", "Nb", "Nb", "Nb", "Rh", "Rh", "Rh", "Rh"], "cartesian_positions_angstrom": [[7.507, 1.588, -14.032], [0.332, 5.534, -14.025], [2.125, -0.001, -13.985], [5.735, 7.122, -13.998], [4.226, 1.666, -13.915], [3.564, 5.487, -13.893], [5.766, 3.85, -13.83], [2.029, 3.267, -13.8], [0.098, 7.397, -12.385], [0.035, 3.554, -12.181], [3.876, 7.446, -11.903], [3.862, 3.6, -11.863], [6.019, 1.379, -11.76], [1.615, 1.347, -11.657], [1.672, 5.614, -11.642], [6.172, 5.712, -11.558], [3.76, 1.697, -10.547], [3.912, 5.568, -10.445], [0.012, 2.331, -10.15], [0.118, 4.62, -9.755], [5.653, 1.892, -8.912], [2.028, 1.89, -8.872], [1.989, 5.899, -8.856], [5.887, 5.859, -8.827], [1.939, 3.877, -7.554], [5.741, 3.85, -7.54], [5.771, 0.037, -7.465], [1.961, 0.036, -7.455], [3.842, 3.858, -6.126], [3.869, 0.007, -6.09], [-0.006, 3.841, -6.158], [0.005, 0.004, -6.114], [3.854, 5.781, -4.769], [3.854, 1.927, -4.769], [0.0, 5.781, -4.769], [0.0, 1.927, -4.769], [5.781, 1.927, -3.406], [5.781, 5.781, -3.406], [1.927, 1.927, -3.406], [1.927, 5.781, -3.406], [5.781, 3.854, -2.044], [5.781, 0.0, -2.044], [1.927, 3.854, -2.044], [1.927, 0.0, -2.044], [0.0, 0.0, -0.681], [0.0, 3.854, -0.681], [3.854, 0.0, -0.681], [3.854, 3.854, -0.681], [0.0, 1.927, 0.681], [0.0, 5.781, 0.681], [3.854, 1.927, 0.681], [3.854, 5.781, 0.681], [1.927, 5.781, 2.044], [1.927, 1.927, 2.044], [5.781, 5.781, 2.044], [5.781, 1.927, 2.044], [1.927, 0.0, 3.406], [1.927, 3.854, 3.406], [5.781, 0.0, 3.406], [5.781, 3.854, 3.406], [3.854, 3.854, 4.769], [3.854, 0.0, 4.769], [7.708, 3.854, 4.769], [7.708, 0.0, 4.769], [3.869, 5.773, 6.146], [3.869, 1.933, 6.145], [7.689, 5.774, 6.164], [7.69, 1.932, 6.163], [1.931, 5.746, 7.488], [1.931, 1.964, 7.487], [5.771, 5.798, 7.551], [5.771, 1.904, 7.548], [1.555, 7.71, 8.974], [1.537, 3.858, 9.208], [7.117, 3.857, 9.791], [4.251, 3.858, 9.987], [5.887, 5.807, 9.923], [5.887, 1.911, 9.919], [7.277, 7.71, 9.94], [2.542, 5.81, 9.976], [2.54, 1.907, 9.974], [4.224, 7.711, 10.061], [0.409, 6.103, 11.771], [0.407, 1.613, 11.767], [2.061, 3.857, 11.943], [6.413, 3.856, 11.968], [2.598, 7.711, 12.072], [4.183, 5.545, 12.192], [5.774, 7.712, 12.088], [4.184, 2.168, 12.189], [4.202, 7.712, 14.274], [4.195, 3.853, 14.246], [0.335, 7.706, 14.043], [0.366, 3.862, 14.083], [6.191, 1.954, 14.066], [6.183, 5.759, 14.062], [2.216, 1.939, 14.076], [2.224, 5.774, 14.076], [4.2, 5.774, 16.212], [4.208, 1.94, 16.206], [0.344, 5.781, 16.222], [0.34, 1.921, 16.216], [6.161, 7.697, 16.212], [6.166, 3.864, 16.22], [2.237, 7.71, 16.214], [2.235, 3.854, 16.232], [4.206, 3.861, 18.278], [4.194, 7.685, 18.264], [0.348, 3.896, 18.296], [0.347, 7.674, 18.29], [6.122, 5.784, 18.389], [6.144, 1.916, 18.318], [2.274, 5.788, 18.395], [2.261, 1.925, 18.34]]}, "structure_relaxed_in_r2scan": {"lattice_angstrom": [[7.707, 0.0, 0.0], [0.0, 7.707, 0.0], [-1.649, 2.151, 34.254]], "species": ["Rh", "Rh", "Nb", "Nb", "Rh", "Rh", "Nb", "Nb", "P", "Rh", "Rh", "Rh", "Nb", "Rh", "Nb", "Nb", "P", "P", "P", "Rh", "Ga", "Ga", "Ga", "Ga", "P", "P", "P", "P", "Ga", "Ga", "Ga", "Ga", "P", "P", "P", "P", "Ga", "Ga", "Ga", "Ga", "P", "P", "P", "P", "Ga", "Ga", "Ga", "Ga", "P", "P", "P", "P", "Ga", "Ga", "Ga", "Ga", "P", "P", "P", "P", "Ga", "Ga", "Ga", "Ga", "P", "P", "P", "P", "Ga", "Ga", "Ga", "Ga", "P", "P", "P", "Ga", "Rh", "Rh", "P", "Rh", "Rh", "Ga", "Nb", "Nb", "Rh", "Rh", "Rh", "Nb", "Rh", "Nb", "Nb", "Nb", "Nb", "Nb", "Rh", "Rh", "Rh", "Rh", "Nb", "Nb", "Nb", "Nb", "Rh", "Rh", "Rh", "Rh", "Nb", "Nb", "Nb", "Nb", "Rh", "Rh", "Rh", "Rh"], "cartesian_positions_angstrom": [[7.654, 1.698, -14.003], [-0.03, 5.62, -14.003], [1.99, -0.136, -13.985], [5.614, 7.486, -13.974], [3.814, 1.748, -13.866], [3.706, 5.571, -13.886], [5.685, 3.695, -13.83], [1.916, 3.604, -13.796], [-0.02, 7.52, -12.367], [-0.044, 3.669, -12.131], [3.782, 7.478, -11.884], [3.777, 3.671, -11.862], [5.889, 1.62, -11.803], [1.759, 1.63, -11.9], [1.582, 5.741, -11.65], [6.024, 5.745, -11.665], [3.703, 1.738, -10.511], [3.797, 5.594, -10.44], [0.11, 2.321, -10.216], [-0.092, 4.624, -9.731], [5.688, 1.896, -8.966], [2.009, 1.894, -8.831], [1.902, 5.81, -8.864], [5.69, 5.893, -8.879], [1.964, 3.856, -7.501], [5.783, 3.853, -7.592], [5.736, 0.043, -7.491], [1.93, -0.017, -7.477], [3.886, 3.858, -6.139], [3.841, 0.008, -6.11], [-0.005, 3.843, -6.166], [-0.02, 0.0, -6.14], [3.854, 5.781, -4.769], [3.854, 1.927, -4.769], [0.0, 5.781, -4.769], [0.0, 1.927, -4.769], [5.781, 1.927, -3.406], [5.781, 5.781, -3.406], [1.927, 1.927, -3.406], [1.927, 5.781, -3.406], [5.781, 3.854, -2.044], [5.781, 0.0, -2.044], [1.927, 3.854, -2.044], [1.927, 0.0, -2.044], [0.0, 0.0, -0.681], [0.0, 3.854, -0.681], [3.854, 0.0, -0.681], [3.854, 3.854, -0.681], [0.0, 1.927, 0.681], [0.0, 5.781, 0.681], [3.854, 1.927, 0.681], [3.854, 5.781, 0.681], [1.927, 5.781, 2.044], [1.927, 1.927, 2.044], [5.781, 5.781, 2.044], [5.781, 1.927, 2.044], [1.927, 0.0, 3.406], [1.927, 3.854, 3.406], [5.781, 0.0, 3.406], [5.781, 3.854, 3.406], [3.854, 3.854, 4.769], [3.854, 0.0, 4.769], [7.708, 3.854, 4.769], [7.708, 0.0, 4.769], [3.854, 5.78, 6.134], [3.853, 1.928, 6.134], [7.684, 5.777, 6.162], [7.682, 1.93, 6.163], [1.92, 5.785, 7.499], [1.918, 1.921, 7.499], [5.749, 5.766, 7.582], [5.747, 1.94, 7.583], [1.466, 7.707, 9.096], [1.486, 3.85, 9.215], [7.166, 3.846, 10.055], [4.177, 3.859, 9.958], [5.85, 5.776, 9.946], [5.837, 1.926, 9.949], [7.164, 7.709, 10.032], [2.433, 5.803, 9.946], [2.444, 1.899, 9.946], [4.177, 7.698, 9.982], [0.306, 5.882, 11.794], [0.306, 1.828, 11.764], [2.189, 3.854, 11.955], [5.981, 3.852, 12.049], [2.323, 7.705, 12.039], [4.091, 5.732, 12.118], [5.868, 7.708, 12.046], [4.085, 1.977, 12.11], [4.054, 7.696, 14.232], [4.039, 3.867, 14.187], [0.226, 7.712, 13.981], [0.235, 3.838, 14.004], [6.031, 1.925, 14.046], [6.047, 5.784, 14.048], [2.129, 1.929, 14.04], [2.118, 5.777, 14.042], [4.085, 5.746, 16.171], [4.1, 1.965, 16.129], [0.228, 5.793, 16.16], [0.212, 1.914, 16.123], [6.012, 7.702, 16.158], [6.038, 3.872, 16.153], [2.141, 7.708, 16.156], [2.124, 3.857, 16.165], [4.089, 3.872, 18.235], [4.072, 7.723, 18.226], [0.228, 3.894, 18.202], [0.23, 7.713, 18.164], [5.994, 5.804, 18.291], [6.006, 1.933, 18.227], [2.138, 5.796, 18.286], [2.137, 1.941, 18.213]]}}, {"contact_face": "(110)", "contact_strains_percent": [0.1, -4.3], "area_angstrom2": 74.3, "formula": "Ga45Nb32P51Rh33", "electron_barrier_eV": 1.15, "hole_barrier_eV": 1.08, "interface_energy_J_per_m2": 0.54, "rough_electron_barriers_at_the_semiconductors_upper_and_lower_faces_from_the_field_in_its_middle_eV": [1.27, 1.04], "k_mesh": [4, 4, 1], "largest_force_eV_per_angstrom": 0.116, "relaxation_settled": true, "thickest_mixed_layer_angstrom": 3.3, "contact_atoms": 65, "contact_atoms_over_3.6_angstrom_from_the_semiconductors": 27, "structure_from_the_learned_potential": {"lattice_angstrom": [[3.854, 7.707, 0.0], [-7.707, 3.854, 0.0], [-1.318, 4.312, 39.109]], "species": ["Rh", "Rh", "Rh", "Rh", "Rh", "Nb", "Nb", "Nb", "Nb", "P", "P", "P", "Rh", "Nb", "Rh", "Nb", "Nb", "Nb", "Rh", "Rh", "P", "P", "Rh", "Ga", "Ga", "Ga", "Ga", "Ga", "P", "P", "P", "P", "P", "Ga", "Ga", "Ga", "Ga", "Ga", "P", "P", "P", "P", "P", "Ga", "Ga", "Ga", "Ga", "Ga", "P", "P", "P", "P", "P", "Ga", "Ga", "Ga", "Ga", "Ga", "P", "P", "P", "P", "P", "Ga", "Ga", "Ga", "Ga", "Ga", "P", "P", "P", "P", "P", "Ga", "Ga", "Ga", "Ga", "Ga", "P", "P", "P", "P", "P", "Ga", "Ga", "Ga", "Ga", "Ga", "P", "P", "P", "P", "P", "Ga", "Ga", "Ga", "Ga", "Ga", "P", "P", "P", "P", "P", "Ga", "Ga", "Ga", "Ga", "Ga", "P", "P", "Rh", "Nb", "P", "Nb", "Nb", "Rh", "Nb", "P", "Rh", "P", "P", "Nb", "Rh", "Nb", "Nb", "Rh", "Rh", "Nb", "Rh", "Nb", "Rh", "Nb", "Nb", "Nb", "Nb", "Nb", "Rh", "Rh", "Rh", "Rh", "Rh", "Nb", "Nb", "Nb", "Nb", "Nb", "Rh", "Rh", "Rh", "Rh", "Rh", "Nb", "Nb", "Nb", "Nb", "Nb", "Rh", "Rh", "Rh", "Rh", "Rh"], "cartesian_positions_angstrom": [[-1.659, 9.554, -16.221], [-2.461, 1.378, -16.016], [-4.785, 4.554, -16.025], [-1.795, 6.743, -15.969], [0.5, 3.582, -15.946], [-4.299, 7.638, -15.946], [-0.014, 0.637, -15.964], [1.256, 6.177, -15.946], [-2.087, 4.089, -15.768], [-4.292, 9.894, -14.667], [-5.934, 5.983, -14.598], [-0.106, 8.025, -14.619], [-4.01, 2.653, -14.14], [-2.447, 8.535, -13.783], [-6.528, 3.729, -13.643], [-0.497, 2.319, -13.524], [-3.613, 5.784, -13.572], [-0.563, 5.698, -13.698], [1.939, 4.319, -13.601], [2.051, 7.595, -13.555], [-2.269, 3.832, -13.219], [-1.968, 7.001, -11.976], [-5.588, 5.816, -11.452], [-4.79, 3.375, -11.879], [-4.361, 8.035, -11.612], [0.452, 4.084, -11.566], [3.621, 7.652, -11.608], [0.579, 7.629, -11.534], [-3.362, 5.701, -10.815], [-0.189, 2.028, -10.459], [-0.033, 9.588, -10.272], [0.186, 5.801, -10.039], [-3.866, 9.708, -10.086], [-1.856, 5.756, -8.884], [-1.884, 9.573, -8.841], [-1.993, 1.996, -8.864], [-5.912, 5.77, -8.976], [2.011, 5.776, -8.641], [-5.782, 3.864, -7.565], [-1.946, 3.878, -7.488], [-1.95, 7.668, -7.496], [1.939, 7.779, -7.456], [-5.767, 7.619, -7.481], [-0.007, 7.71, -6.12], [-3.886, 3.866, -6.133], [-3.856, 7.686, -6.109], [0.026, 0.019, -6.124], [0.004, 3.847, -6.122], [-3.854, 1.927, -4.769], [-3.854, 5.781, -4.769], [-3.854, 9.634, -4.769], [0.0, 1.927, -4.769], [0.0, 5.781, -4.769], [1.927, 5.781, -3.406], [-1.927, 1.927, -3.406], [-1.927, 5.781, -3.406], [-1.927, 9.634, -3.406], [-5.781, 5.781, -3.406], [1.927, 7.708, -2.044], [-1.927, 3.854, -2.044], [-1.927, 7.708, -2.044], [-5.781, 3.854, -2.044], [1.927, 3.854, -2.044], [-3.854, 7.708, -0.681], [0.0, 0.0, -0.681], [0.0, 3.854, -0.681], [0.0, 7.708, -0.681], [-3.854, 3.854, -0.681], [-3.854, 9.634, 0.681], [0.0, 1.927, 0.681], [0.0, 5.781, 0.681], [0.0, 9.634, 0.681], [-3.854, 5.781, 0.681], [-1.927, 5.781, 2.044], [-1.927, 9.634, 2.044], [-5.781, 5.781, 2.044], [1.927, 5.781, 2.044], [-1.927, 1.927, 2.044], [-1.927, 7.708, 3.406], [-5.781, 3.854, 3.406], [1.927, 3.854, 3.406], [1.927, 7.708, 3.406], [-1.927, 3.854, 3.406], [0.0, 3.854, 4.769], [0.0, 7.708, 4.769], [-3.854, 3.854, 4.769], [-3.854, 7.708, 4.769], [-3.854, 11.561, 4.769], [-0.069, 5.792, 6.14], [-0.049, 9.629, 6.159], [-3.86, 5.759, 6.134], [-3.81, 9.643, 6.127], [0.057, 1.927, 6.115], [1.918, 5.832, 7.368], [-1.896, 1.953, 7.377], [-5.745, 5.719, 7.539], [-1.994, 5.802, 7.56], [-1.953, 9.622, 7.629], [-5.666, 7.767, 8.682], [1.99, 7.763, 8.708], [-1.962, 3.804, 8.838], [-5.826, 3.838, 9.062], [-2.053, 7.655, 9.051], [0.108, 3.834, 9.906], [0.091, 8.033, 10.015], [-3.778, 3.336, 10.258], [-4.044, 11.21, 10.351], [-4.1, 8.239, 10.407], [0.636, 5.956, 11.181], [1.045, 2.301, 11.518], [-0.088, 9.381, 12.047], [-1.684, 7.062, 12.085], [-3.248, 5.283, 12.466], [-5.458, 4.144, 12.34], [3.022, 5.982, 12.546], [-4.834, 7.088, 12.61], [-0.187, 4.128, 12.619], [-2.157, 2.739, 12.76], [-0.534, 1.049, 12.677], [-2.148, 9.459, 13.075], [0.5, 6.596, 13.349], [-6.567, 6.015, 14.522], [-0.768, 8.059, 14.672], [-4.083, 2.94, 14.649], [-1.446, 5.43, 14.7], [-4.028, 5.544, 14.733], [-3.041, 11.042, 14.699], [-3.596, 8.239, 14.756], [1.436, 4.859, 14.72], [2.096, 7.704, 14.891], [-1.376, 2.672, 14.906], [-2.372, 6.874, 16.83], [-4.616, 9.878, 16.864], [0.787, 9.173, 16.866], [-5.395, 4.459, 16.857], [-0.015, 3.859, 16.889], [-2.725, 4.158, 16.843], [-5.133, 7.146, 16.796], [0.343, 6.475, 16.764], [-1.911, 9.544, 16.765], [-0.266, 1.102, 16.861], [-3.5, 8.384, 18.895], [1.935, 7.591, 18.858], [-4.248, 2.958, 18.932], [-6.528, 6.079, 19.007], [-1.209, 5.371, 18.925], [-3.914, 5.666, 18.958], [1.498, 4.899, 18.959], [-0.79, 8.009, 18.923], [-3.031, 11.056, 18.958], [-1.509, 2.641, 18.913], [-4.654, 9.93, 21.049], [0.795, 9.124, 20.911], [-5.448, 4.572, 21.208], [-0.017, 3.718, 21.031], [-2.264, 6.862, 21.009], [-4.929, 7.27, 21.103], [0.373, 6.448, 21.079], [-1.927, 9.543, 21.114], [-0.4, 0.984, 20.928], [-2.757, 4.126, 20.986]]}, "structure_relaxed_in_r2scan": {"lattice_angstrom": [[3.854, 7.707, 0.0], [-7.707, 3.854, 0.0], [-1.293, 4.261, 39.054]], "species": ["Rh", "Rh", "Rh", "Rh", "Rh", "Nb", "Nb", "Nb", "Nb", "P", "P", "P", "Rh", "Nb", "Rh", "Nb", "Nb", "Nb", "Rh", "Rh", "P", "P", "Rh", "Ga", "Ga", "Ga", "Ga", "Ga", "P", "P", "P", "P", "P", "Ga", "Ga", "Ga", "Ga", "Ga", "P", "P", "P", "P", "P", "Ga", "Ga", "Ga", "Ga", "Ga", "P", "P", "P", "P", "P", "Ga", "Ga", "Ga", "Ga", "Ga", "P", "P", "P", "P", "P", "Ga", "Ga", "Ga", "Ga", "Ga", "P", "P", "P", "P", "P", "Ga", "Ga", "Ga", "Ga", "Ga", "P", "P", "P", "P", "P", "Ga", "Ga", "Ga", "Ga", "Ga", "P", "P", "P", "P", "P", "Ga", "Ga", "Ga", "Ga", "Ga", "P", "P", "P", "P", "P", "Ga", "Ga", "Ga", "Ga", "Ga", "P", "P", "Rh", "Nb", "P", "Nb", "Nb", "Rh", "Nb", "P", "Rh", "P", "P", "Nb", "Rh", "Nb", "Nb", "Rh", "Rh", "Nb", "Rh", "Nb", "Rh", "Nb", "Nb", "Nb", "Nb", "Nb", "Rh", "Rh", "Rh", "Rh", "Rh", "Nb", "Nb", "Nb", "Nb", "Nb", "Rh", "Rh", "Rh", "Rh", "Rh", "Nb", "Nb", "Nb", "Nb", "Nb", "Rh", "Rh", "Rh", "Rh", "Rh"], "cartesian_positions_angstrom": [[-1.717, 9.624, -16.176], [-2.494, 1.387, -16.018], [-4.797, 4.574, -16.032], [-1.78, 6.756, -15.986], [0.509, 3.618, -15.963], [-4.347, 7.568, -15.939], [-0.014, 0.675, -15.932], [1.188, 6.19, -15.955], [-2.094, 4.085, -15.78], [-4.354, 9.873, -14.704], [-5.984, 6.0, -14.592], [-0.13, 8.073, -14.579], [-3.988, 2.684, -14.119], [-2.49, 8.592, -13.758], [-6.539, 3.627, -13.665], [-0.51, 2.284, -13.528], [-3.649, 5.795, -13.691], [-0.567, 5.747, -13.688], [1.92, 4.354, -13.591], [2.024, 7.58, -13.559], [-2.241, 3.864, -13.222], [-1.996, 6.974, -12.005], [-5.546, 5.846, -11.434], [-4.77, 3.399, -11.866], [-4.325, 8.054, -11.636], [0.44, 4.058, -11.566], [3.633, 7.669, -11.63], [0.56, 7.583, -11.534], [-3.354, 5.639, -10.827], [-0.172, 2.02, -10.429], [-0.028, 9.566, -10.288], [0.177, 5.778, -10.023], [-3.883, 9.733, -10.092], [-1.88, 5.758, -8.891], [-1.89, 9.573, -8.861], [-1.997, 1.996, -8.878], [-5.876, 5.779, -8.987], [2.012, 5.781, -8.642], [-5.762, 3.863, -7.568], [-1.939, 3.874, -7.491], [-1.942, 7.673, -7.497], [1.938, 7.784, -7.454], [-5.754, 7.624, -7.476], [-0.006, 7.71, -6.127], [-3.872, 3.864, -6.139], [-3.843, 7.686, -6.114], [0.031, 0.017, -6.138], [0.006, 3.846, -6.133], [-3.854, 1.927, -4.769], [-3.854, 5.781, -4.769], [-3.854, 9.634, -4.769], [0.0, 1.927, -4.769], [0.0, 5.781, -4.769], [1.927, 5.781, -3.406], [-1.927, 1.927, -3.406], [-1.927, 5.781, -3.406], [-1.927, 9.634, -3.406], [-5.781, 5.781, -3.406], [1.927, 7.708, -2.044], [-1.927, 3.854, -2.044], [-1.927, 7.708, -2.044], [-5.781, 3.854, -2.044], [1.927, 3.854, -2.044], [-3.854, 7.708, -0.681], [0.0, 0.0, -0.681], [0.0, 3.854, -0.681], [0.0, 7.708, -0.681], [-3.854, 3.854, -0.681], [-3.854, 9.634, 0.681], [0.0, 1.927, 0.681], [0.0, 5.781, 0.681], [0.0, 9.634, 0.681], [-3.854, 5.781, 0.681], [-1.927, 5.781, 2.044], [-1.927, 9.634, 2.044], [-5.781, 5.781, 2.044], [1.927, 5.781, 2.044], [-1.927, 1.927, 2.044], [-1.927, 7.708, 3.406], [-5.781, 3.854, 3.406], [1.927, 3.854, 3.406], [1.927, 7.708, 3.406], [-1.927, 3.854, 3.406], [0.0, 3.854, 4.769], [0.0, 7.708, 4.769], [-3.854, 3.854, 4.769], [-3.854, 7.708, 4.769], [-3.854, 11.561, 4.769], [-0.062, 5.793, 6.133], [-0.04, 9.634, 6.151], [-3.856, 5.764, 6.126], [-3.826, 9.643, 6.118], [0.039, 1.934, 6.114], [1.91, 5.848, 7.39], [-1.905, 1.956, 7.41], [-5.753, 5.733, 7.515], [-1.986, 5.81, 7.552], [-1.959, 9.63, 7.595], [-5.652, 7.77, 8.689], [1.98, 7.767, 8.75], [-1.955, 3.832, 8.861], [-5.844, 3.857, 8.994], [-2.056, 7.672, 9.019], [0.127, 3.82, 9.92], [0.062, 8.052, 10.043], [-3.828, 3.428, 10.245], [-4.002, 11.238, 10.384], [-4.055, 8.247, 10.416], [0.657, 5.935, 11.206], [1.113, 2.286, 11.559], [-0.184, 9.498, 12.011], [-1.601, 7.091, 12.143], [-3.197, 5.332, 12.517], [-5.395, 4.189, 12.502], [3.02, 5.989, 12.578], [-4.785, 7.102, 12.644], [-0.207, 4.065, 12.661], [-2.124, 2.56, 12.712], [-0.462, 1.012, 12.745], [-2.183, 9.477, 13.126], [0.496, 6.504, 13.405], [-6.538, 6.041, 14.586], [-0.757, 8.03, 14.713], [-4.086, 2.898, 14.714], [-1.396, 5.37, 14.753], [-3.995, 5.552, 14.771], [-3.054, 11.037, 14.769], [-3.587, 8.231, 14.801], [1.484, 4.853, 14.788], [2.065, 7.681, 14.914], [-1.415, 2.601, 14.903], [-2.33, 6.856, 16.831], [-4.598, 9.866, 16.901], [0.78, 9.149, 16.886], [-5.398, 4.455, 16.875], [-0.013, 3.788, 16.889], [-2.72, 4.131, 16.845], [-5.082, 7.161, 16.817], [0.366, 6.455, 16.788], [-1.908, 9.525, 16.786], [-0.302, 1.059, 16.874], [-3.481, 8.376, 18.899], [1.917, 7.549, 18.879], [-4.265, 2.954, 18.948], [-6.517, 6.065, 18.958], [-1.185, 5.358, 18.905], [-3.896, 5.66, 18.943], [1.51, 4.872, 18.944], [-0.774, 8.0, 18.928], [-3.043, 11.051, 18.959], [-1.518, 2.617, 18.9], [-4.629, 9.925, 21.044], [0.836, 9.11, 20.872], [-5.454, 4.592, 21.194], [-0.031, 3.692, 20.993], [-2.298, 6.829, 20.958], [-4.97, 7.231, 21.076], [0.375, 6.424, 21.054], [-1.9, 9.515, 21.086], [-0.369, 1.008, 20.905], [-2.749, 4.121, 20.948]]}}, {"contact_face": "(001)", "contact_strains_percent": [0.8, 0.8], "area_angstrom2": 74.3, "formula": "Ga41Nb29P43Rh34", "electron_barrier_eV": 1.23, "hole_barrier_eV": 1.0, "interface_energy_J_per_m2": 0.66, "rough_electron_barriers_at_the_semiconductors_upper_and_lower_faces_from_the_field_in_its_middle_eV": [1.54, 0.92], "depth_of_the_deepest_atom_whose_bonding_differs_from_the_bulks_angstrom": 4.2, "k_mesh": [4, 4, 1], "largest_force_eV_per_angstrom": 0.082, "relaxation_settled": true, "thickest_mixed_layer_angstrom": 2.8, "contact_atoms": 63, "contact_atoms_over_3.6_angstrom_from_the_semiconductors": 24, "structure_from_the_learned_potential": {"lattice_angstrom": [[3.854, 7.707, 0.0], [-7.707, 3.854, 0.0], [-1.959, 2.99, 35.193]], "species": ["Nb", "Nb", "Nb", "Nb", "Nb", "Nb", "Nb", "Nb", "Nb", "P", "Rh", "Rh", "Rh", "Rh", "P", "Rh", "Rh", "Rh", "P", "Rh", "Ga", "Ga", "Ga", "Nb", "Ga", "Nb", "P", "Ga", "P", "P", "P", "P", "Ga", "Ga", "Ga", "Ga", "Ga", "P", "P", "P", "P", "P", "Ga", "Ga", "Ga", "Ga", "Ga", "P", "P", "P", "P", "P", "Ga", "Ga", "Ga", "Ga", "Ga", "P", "P", "P", "P", "P", "Ga", "Ga", "Ga", "Ga", "Ga", "P", "P", "P", "P", "P", "Ga", "Ga", "Ga", "Ga", "Ga", "P", "P", "P", "P", "P", "Ga", "Ga", "Ga", "Ga", "Ga", "P", "P", "P", "P", "P", "Ga", "Ga", "Ga", "Ga", "Rh", "Ga", "Ga", "Rh", "Rh", "Rh", "Rh", "P", "Rh", "P", "Rh", "P", "Rh", "P", "P", "Nb", "Nb", "Nb", "Nb", "Nb", "Nb", "Nb", "Nb", "Nb", "Rh", "Rh", "Rh", "Rh", "Rh", "Rh", "Rh", "Rh", "Rh", "Nb", "Nb", "Nb", "Nb", "Nb", "Nb", "Nb", "Nb", "Nb", "Rh", "Rh", "Rh", "Rh", "Rh", "Rh", "Rh", "Rh", "Rh"], "cartesian_positions_angstrom": [[-3.879, 11.322, -13.126], [-6.483, 6.328, -13.03], [-5.21, 8.886, -13.012], [-0.072, 6.306, -12.956], [-3.753, 5.068, -12.912], [1.253, 8.822, -12.856], [-1.21, 10.113, -12.822], [-1.284, 3.615, -12.704], [-2.548, 7.575, -12.774], [-0.536, 1.396, -11.221], [-5.95, 4.471, -11.12], [-3.224, 9.58, -11.078], [-4.935, 7.102, -10.996], [1.953, 6.964, -10.957], [0.761, 4.733, -10.985], [-1.593, 5.56, -10.835], [-3.467, 3.24, -10.797], [-0.605, 8.146, -10.739], [-3.749, 5.418, -10.139], [-0.855, 3.152, -9.686], [1.322, 9.04, -9.42], [-1.518, 10.131, -9.373], [-4.763, 8.979, -9.316], [3.785, 7.695, -9.052], [-6.253, 6.114, -8.961], [0.264, 5.817, -8.75], [-1.068, 7.904, -8.285], [-2.715, 6.248, -8.106], [-1.709, 4.056, -7.673], [1.948, 7.554, -7.438], [-5.738, 3.992, -7.52], [-5.899, 7.873, -7.463], [0.023, 7.746, -6.127], [-3.723, 3.869, -6.202], [-3.885, 7.653, -6.226], [0.083, -0.019, -6.076], [-0.067, 3.869, -6.046], [-3.854, 1.927, -4.769], [-3.854, 5.781, -4.769], [-3.854, 9.634, -4.769], [0.0, 1.927, -4.769], [0.0, 5.781, -4.769], [1.927, 5.781, -3.406], [-1.927, 1.927, -3.406], [-1.927, 5.781, -3.406], [-1.927, 9.634, -3.406], [-5.781, 5.781, -3.406], [1.927, 7.708, -2.044], [-1.927, 3.854, -2.044], [-1.927, 7.708, -2.044], [-5.781, 3.854, -2.044], [1.927, 3.854, -2.044], [-3.854, 7.708, -0.681], [0.0, 0.0, -0.681], [0.0, 3.854, -0.681], [0.0, 7.708, -0.681], [-3.854, 3.854, -0.681], [-3.854, 9.634, 0.681], [0.0, 1.927, 0.681], [0.0, 5.781, 0.681], [0.0, 9.634, 0.681], [-3.854, 5.781, 0.681], [-1.927, 5.781, 2.044], [-1.927, 9.634, 2.044], [-5.781, 5.781, 2.044], [1.927, 5.781, 2.044], [-1.927, 1.927, 2.044], [-1.927, 7.708, 3.406], [-5.781, 3.854, 3.406], [1.927, 3.854, 3.406], [1.927, 7.708, 3.406], [-1.927, 3.854, 3.406], [0.0, 3.854, 4.769], [0.0, 7.708, 4.769], [-3.854, 3.854, 4.769], [-3.854, 7.708, 4.769], [-3.854, 11.561, 4.769], [-0.021, 5.783, 6.107], [0.049, 9.635, 6.142], [-3.915, 5.767, 6.152], [-3.828, 9.642, 6.114], [0.003, 1.924, 6.136], [1.925, 5.787, 7.427], [-1.964, 5.762, 7.454], [-1.88, 9.636, 7.472], [-1.879, 1.869, 7.548], [-5.834, 5.74, 7.576], [-1.911, 7.699, 8.794], [1.889, 3.898, 8.821], [-1.907, 3.863, 8.875], [2.054, 7.612, 8.925], [-5.911, 3.787, 8.999], [-3.87, 8.286, 10.0], [0.048, 7.693, 10.164], [0.038, 4.426, 10.223], [-3.805, 4.001, 10.299], [-3.872, 10.868, 10.45], [-0.525, 1.722, 10.684], [-1.753, 9.833, 11.261], [-5.86, 4.922, 11.678], [-0.029, 6.105, 12.075], [-3.096, 5.761, 12.17], [0.376, 9.305, 12.246], [2.181, 6.354, 12.38], [-3.778, 8.636, 12.469], [-2.354, 3.632, 12.537], [-0.052, 3.333, 12.548], [-5.227, 6.792, 12.718], [-0.918, 0.746, 12.898], [-1.649, 7.466, 12.979], [-6.498, 3.449, 13.253], [-4.306, 4.142, 14.359], [1.6, 4.56, 14.423], [-1.138, 5.317, 14.495], [0.591, 7.684, 14.495], [-1.795, 9.294, 14.661], [0.914, 1.737, 14.664], [-1.983, 2.522, 14.747], [-3.56, 6.908, 14.743], [3.288, 6.652, 14.864], [-3.908, 8.665, 16.632], [-1.364, 7.304, 16.523], [1.17, 6.047, 16.57], [-5.179, 6.114, 16.609], [-2.685, 4.741, 16.529], [-0.052, 3.513, 16.471], [-6.327, 3.549, 16.528], [-3.863, 2.141, 16.546], [-1.272, 0.872, 16.585], [-3.286, 6.709, 18.484], [-0.734, 5.38, 18.448], [1.827, 4.163, 18.492], [-4.524, 4.134, 18.458], [-1.931, 2.828, 18.457], [0.632, 1.593, 18.479], [-1.967, 9.284, 18.438], [0.589, 7.943, 18.46], [3.191, 6.719, 18.468], [-3.9, 8.644, 20.387], [-1.397, 7.338, 20.32], [1.246, 6.069, 20.41], [-5.157, 6.082, 20.447], [-2.644, 4.78, 20.338], [-0.006, 3.497, 20.423], [-6.454, 3.514, 20.4], [-3.925, 2.198, 20.3], [-1.279, 0.883, 20.367]]}, "structure_relaxed_in_r2scan": {"lattice_angstrom": [[3.854, 7.707, 0.0], [-7.707, 3.854, 0.0], [-1.995, 2.974, 35.161]], "species": ["Nb", "Nb", "Nb", "Nb", "Nb", "Nb", "Nb", "Nb", "Nb", "P", "Rh", "Rh", "Rh", "Rh", "P", "Rh", "Rh", "Rh", "P", "Rh", "Ga", "Ga", "Ga", "Nb", "Ga", "Nb", "P", "Ga", "P", "P", "P", "P", "Ga", "Ga", "Ga", "Ga", "Ga", "P", "P", "P", "P", "P", "Ga", "Ga", "Ga", "Ga", "Ga", "P", "P", "P", "P", "P", "Ga", "Ga", "Ga", "Ga", "Ga", "P", "P", "P", "P", "P", "Ga", "Ga", "Ga", "Ga", "Ga", "P", "P", "P", "P", "P", "Ga", "Ga", "Ga", "Ga", "Ga", "P", "P", "P", "P", "P", "Ga", "Ga", "Ga", "Ga", "Ga", "P", "P", "P", "P", "P", "Ga", "Ga", "Ga", "Ga", "Rh", "Ga", "Ga", "Rh", "Rh", "Rh", "Rh", "P", "Rh", "P", "Rh", "P", "Rh", "P", "P", "Nb", "Nb", "Nb", "Nb", "Nb", "Nb", "Nb", "Nb", "Nb", "Rh", "Rh", "Rh", "Rh", "Rh", "Rh", "Rh", "Rh", "Rh", "Nb", "Nb", "Nb", "Nb", "Nb", "Nb", "Nb", "Nb", "Nb", "Rh", "Rh", "Rh", "Rh", "Rh", "Rh", "Rh", "Rh", "Rh"], "cartesian_positions_angstrom": [[-3.834, 11.282, -13.112], [-6.43, 6.319, -13.095], [-5.127, 8.871, -13.044], [-0.051, 6.321, -12.992], [-3.758, 5.019, -12.904], [1.234, 8.834, -12.846], [-1.234, 10.092, -12.853], [-1.296, 3.63, -12.789], [-2.541, 7.535, -12.784], [-0.518, 1.476, -11.304], [-5.979, 4.433, -11.129], [-3.227, 9.554, -11.078], [-4.949, 7.036, -11.006], [1.956, 6.921, -10.928], [0.814, 4.688, -11.109], [-1.543, 5.495, -10.87], [-3.459, 3.271, -10.799], [-0.59, 8.11, -10.779], [-3.674, 5.453, -10.144], [-0.861, 3.109, -9.614], [1.286, 9.037, -9.439], [-1.489, 10.147, -9.418], [-4.628, 8.85, -9.277], [3.713, 7.72, -9.171], [-6.231, 6.098, -8.906], [0.35, 5.814, -8.894], [-0.99, 7.884, -8.29], [-2.645, 6.253, -8.09], [-1.737, 4.067, -7.649], [1.964, 7.484, -7.443], [-5.748, 4.017, -7.562], [-5.938, 7.882, -7.43], [0.068, 7.742, -6.124], [-3.736, 3.844, -6.213], [-3.896, 7.661, -6.231], [0.098, -0.015, -6.103], [-0.1, 3.873, -6.033], [-3.854, 1.927, -4.769], [-3.854, 5.781, -4.769], [-3.854, 9.634, -4.769], [0.0, 1.927, -4.769], [0.0, 5.781, -4.769], [1.927, 5.781, -3.406], [-1.927, 1.927, -3.406], [-1.927, 5.781, -3.406], [-1.927, 9.634, -3.406], [-5.781, 5.781, -3.406], [1.927, 7.708, -2.044], [-1.927, 3.854, -2.044], [-1.927, 7.708, -2.044], [-5.781, 3.854, -2.044], [1.927, 3.854, -2.044], [-3.854, 7.708, -0.681], [0.0, 0.0, -0.681], [0.0, 3.854, -0.681], [0.0, 7.708, -0.681], [-3.854, 3.854, -0.681], [-3.854, 9.634, 0.681], [0.0, 1.927, 0.681], [0.0, 5.781, 0.681], [0.0, 9.634, 0.681], [-3.854, 5.781, 0.681], [-1.927, 5.781, 2.044], [-1.927, 9.634, 2.044], [-5.781, 5.781, 2.044], [1.927, 5.781, 2.044], [-1.927, 1.927, 2.044], [-1.927, 7.708, 3.406], [-5.781, 3.854, 3.406], [1.927, 3.854, 3.406], [1.927, 7.708, 3.406], [-1.927, 3.854, 3.406], [0.0, 3.854, 4.769], [0.0, 7.708, 4.769], [-3.854, 3.854, 4.769], [-3.854, 7.708, 4.769], [-3.854, 11.561, 4.769], [-0.021, 5.782, 6.103], [0.039, 9.639, 6.144], [-3.909, 5.773, 6.139], [-3.82, 9.65, 6.123], [0.013, 1.924, 6.132], [1.926, 5.804, 7.425], [-1.966, 5.767, 7.444], [-1.882, 9.645, 7.509], [-1.884, 1.86, 7.527], [-5.816, 5.749, 7.567], [-1.914, 7.684, 8.798], [1.888, 3.905, 8.808], [-1.88, 3.862, 8.84], [2.015, 7.629, 8.91], [-5.886, 3.843, 9.034], [-3.872, 8.259, 9.981], [0.033, 7.707, 10.187], [0.042, 4.442, 10.224], [-3.73, 3.886, 10.311], [-3.918, 10.877, 10.432], [-0.361, 1.732, 10.643], [-1.811, 9.795, 11.246], [-5.753, 4.807, 11.596], [0.03, 6.092, 12.095], [-3.043, 5.708, 12.173], [0.293, 9.271, 12.28], [2.24, 6.306, 12.262], [-3.793, 8.566, 12.46], [-2.352, 3.57, 12.482], [-0.069, 3.312, 12.527], [-5.191, 6.714, 12.652], [-0.974, 0.715, 12.838], [-1.623, 7.436, 12.945], [-6.53, 3.462, 13.255], [-4.31, 4.068, 14.316], [1.671, 4.468, 14.414], [-0.999, 5.265, 14.515], [0.577, 7.768, 14.541], [-1.855, 9.256, 14.661], [0.919, 1.76, 14.576], [-1.923, 2.526, 14.71], [-3.525, 6.756, 14.699], [3.199, 6.735, 14.862], [-3.937, 8.632, 16.434], [-1.4, 7.265, 16.455], [1.144, 6.002, 16.518], [-5.19, 6.075, 16.562], [-2.693, 4.71, 16.461], [-0.062, 3.474, 16.438], [-6.345, 3.533, 16.432], [-3.884, 2.124, 16.429], [-1.279, 0.873, 16.588], [-3.271, 6.678, 18.432], [-0.741, 5.384, 18.441], [1.859, 4.11, 18.445], [-4.545, 4.098, 18.44], [-1.983, 2.856, 18.428], [0.635, 1.553, 18.446], [-2.001, 9.234, 18.39], [0.526, 7.946, 18.405], [3.171, 6.612, 18.411], [-3.928, 8.605, 20.383], [-1.409, 7.331, 20.354], [1.249, 6.034, 20.361], [-5.182, 6.029, 20.407], [-2.667, 4.748, 20.363], [-0.02, 3.46, 20.371], [-6.496, 3.472, 20.35], [-3.954, 2.186, 20.314], [-1.316, 0.862, 20.269]]}}], "notes_on_the_results": {"notes": ["in cells 1 and 3 the two interfaces together are rich in the semiconductor's anions, as the search could choose among a face's endings and add atoms; a real contact with fewer to draw on could have another barrier", "in 3 of its 4 cells the two crystals have mixed, so the interface isn't abrupt: the barrier there is that of the mixed layer found, and not of the contact's own crystal and face, and the interface energy includes the heat of that reaction, as far as this thin cell and short search let it go", "the search could add or remove atoms at the chemical potentials given, as if from a reservoir, and the interface energy includes what that gained; had the two crystals been their only source, with pure elements left over, the same cells would give 0.90 J/m², or less if those elements reacted in turn"]}, "run_times": ["structure search with the learned potential PET-MAD, 8 runs (89 to 184 atoms): 332 to 1,002 s each on 16 vCPUs (AMD EPYC, Intel Xeon).", "r²SCAN relaxation in our DFT code, 4 runs (114 to 184 atoms): 219 to 480 s each on 16 vCPUs (AMD EPYC, Intel Xeon).", "r²SCAN single point in our DFT code (184 atoms): 1,120 s on 16 vCPUs (AMD EPYC).", "r²SCAN single point in our DFT code, 3 runs (114 to 161 atoms): 167 to 370 s each on 16 vCPUs (AMD EPYC)."]}